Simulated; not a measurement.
{"formula": "Tl2CuMn2Se6", "space_group": "C2/m", "property": "magnetic ground state among collinear orders", "method": {"name": "r²SCAN", "program": "dft", "known_error": "On metals of V to Ni other than oxides and halides in our tests, it told rightly whether a magnet has a net moment or is an antiferromagnet in 82 of 96, made strong magnets' net moments 14% too large on average, and gave moments to 13 of 22 that have no magnetic order. Its competing phases and elements may have used any of our builds. Put on one zero, their energies agreed within 0.13 meV per atom in nine of ten, but about one magnetic run in fifty ended in another state."}, "notes": ["The moments are spins alone, and a site's is that within a sphere whose radius is about 0.4 of its atom's shortest bond.", "A label such as Se1 counts that element's sites, in the structure's order.", "The values with spin–orbit coupling rest on a further run, with no atom moved and the spins started along c. All the others leave it out.", "The polarisation is averaged over about 0.1 eV.", "Moments that are too large can reverse the polarisation's sign, as they do in iron.", "In our tests r²SCAN made most magnetic metals' net moments too large, a few by over half. A weak moment can be several times too large, and even a large one may not be real.", "Without a U, r²SCAN can turn an insulating sulfide or selenide with moments into a metal, as r²SCAN did GaV₄S₈ in our tests, though most such metals had no gap in HSE06 either."], "caution": "Some of these results are doubtful; see the notes after them.", "values": {"magnetic_order": "ferrimagnetic", "kind_of_order_is_decided_in_this_method": true, "net_moment_μB_per_formula_unit": 5.24, "magnetisation_T": 0.23, "site_moments_μB": {"Cu": -0.36, "Mn": 3.5, "Se1": -0.23, "Se2": -0.19}, "spin_polarisation_at_fermi_level_percent": 65, "with_spin_orbit": {"sizes_of_spin_moments_μB": {"Cu": 0.36, "Mn": 3.5, "Se": 0.2}, "net_spin_moment_μB_per_formula_unit": 5.28}, "without_it_on_the_same_k_points": {"sizes_of_spin_moments_μB": {"Cu": 0.37, "Mn": 3.5, "Se": 0.21}, "net_spin_moment_μB_per_formula_unit": 5.21}, "list_of_orders": [{"order": "parallel spins on Mn with Cu opposed", "energy_meV_per_magnetic_atom": 0}, {"order": "spins opposed in none of the Mn–Mn pairs at 3.67 Å, none at 3.81 Å and half at 7.70 Å", "energy_meV_per_magnetic_atom": 31}, {"order": "spins opposed in none of the Mn–Mn pairs at 3.67 Å, none at 3.81 Å and all at 7.70 Å", "energy_meV_per_magnetic_atom": 72}, {"order": "spins opposed in all of the Mn–Mn pairs at 3.67 Å, none at 3.81 Å and all at 7.70 Å (0.2 μB on Cu)", "energy_meV_per_magnetic_atom": 75}]}, "structure": {"cell": {"a": 6.422, "b": 11.19, "c": 7.704, "beta": 106.12}, "sites": [["Tl", "4g", 0, 0.163, 0], ["Cu", "2c", 0, 0, 0.5], ["Mn", "4h", 0, 0.3298, 0.5], ["Se", "4i", 0.2782, 0, 0.3262], ["Se", "8j", 0.2328, 0.1697, 0.6869]], "relaxed_in": "r²SCAN", "starting_structure": "a calculated one from the Alexandria database"}, "ground_state": {"method": "r²SCAN", "program": "dft", "energy_above_hull_meV_per_atom": 72}, "notes_on_the_results": {"notes": ["By their coarse meshes of k-points, the list's energies can be several meV off.", "This is the lowest state found from 21 collinear starts. The list's distances and energies, per Mn, are from rougher runs with fewer k-points, on the structure relaxed from parallel spins. With the two compared states relaxed and with the full k-points, the best other state of short period whose large spins aren't parallel (spins opposed in all of the pairs at 3.67 Å, none at 3.81 Å and all at 7.70 Å) lies 67 meV per Mn higher. An order that turns over less often, as with two layers up and two down, or unevenly, as with one spin in four, lies closer to parallel spins, at +27 meV per Mn with the full k-points, but isn't counted as the best other state. The list leaves out further states, from +81 up."]}}